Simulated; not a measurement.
{"formula": "C6H2K2N2O4", "space_group": "Pnma", "property": "electric field gradients and quadrupole couplings", "method": {"name": "r²SCAN+rVV10", "program": "dft", "known_error": "In our tests on 74 crystals, 83 quadrupole couplings of various elements lay typically 10% from the measured ones, and within 25% four times in five, though small ones can be far off."}, "notes": ["The gradients are for atoms at rest. Vzz is the tensor's principal value of largest size. A coupling is the size of eQVzz/h, for the isotope's tabulated quadrupole moment Q (Stone, IAEA, INDC(NDS)-0833, 2021). A site's number counts its element's sites in the structure's order.", "Our tests had no ²H, and no ¹⁴N in a molecule. Where water or a CH₃, NH₃ or NH₄ group turns, a measured coupling is an average, and can be far smaller.", "The remaining notes are on the crystal's structure and ground state.", "The gap in r²SCAN+rVV10 is typically 20 to 30% too narrow, by our tests."], "values": {"sites": {"K": {"Vzz_1e21_V_per_m2": 1.14, "asymmetry": 0.73, "isotope": "39K", "quadrupole_coupling_size_MHz": 1.67, "highest_NQR_line_MHz": 0.906}, "C1": {"Vzz_1e21_V_per_m2": 3.47, "asymmetry": 0.05}, "C2": {"Vzz_1e21_V_per_m2": 3.19, "asymmetry": 0.71}, "C3": {"Vzz_1e21_V_per_m2": 3.52, "asymmetry": 0.07}, "C4": {"Vzz_1e21_V_per_m2": 3.68, "asymmetry": 0.46}, "O1": {"Vzz_1e21_V_per_m2": -13.4, "asymmetry": 0.46, "isotope": "17O", "quadrupole_coupling_size_MHz": 8.3, "highest_NQR_line_MHz": 2.4}, "O2": {"Vzz_1e21_V_per_m2": -14.1, "asymmetry": 0.3, "isotope": "17O", "quadrupole_coupling_size_MHz": 8.72, "highest_NQR_line_MHz": 2.57}, "N": {"Vzz_1e21_V_per_m2": -9.57, "asymmetry": 0.34, "Vzz_axis": "at 58° to its shortest bond (to C)", "isotope": "14N", "quadrupole_coupling_size_MHz": 4.73, "highest_NQR_line_MHz": 3.95}, "H1": {"Vzz_1e21_V_per_m2": 2.95, "asymmetry": 0.01, "isotope": "2H", "quadrupole_coupling_size_MHz": 0.204, "highest_NQR_line_MHz": 0.154}, "H2": {"Vzz_1e21_V_per_m2": 2.78, "asymmetry": 0.04, "isotope": "2H", "quadrupole_coupling_size_MHz": 0.192, "highest_NQR_line_MHz": 0.146}}}, "structure": {"cell": {"a": 6.587, "b": 18.138, "c": 6.279}, "sites": [["K", "8d", 0.0065, 0.0599, 0.2485], ["C", "4c", 0.2188, 0.25, 0.7754], ["C", "4c", 0.3076, 0.25, 0.1869], ["C", "8d", 0.2439, 0.1104, 0.77], ["C", "8d", 0.2531, 0.6845, 0.3855], ["O", "8d", 0.2441, 0.0534, 0.8847], ["O", "8d", 0.2458, 0.1133, 0.5711], ["N", "8d", 0.2103, 0.6844, 0.5939], ["H", "4c", 0.1819, 0.25, 0.6081], ["H", "4c", 0.3439, 0.25, 0.3556]], "relaxed_in": "r²SCAN+rVV10", "starting_structure": "a measured one from the Crystallography Open Database"}, "ground_state": {"method": "r²SCAN+rVV10", "program": "dft", "energy_above_hull_meV_per_atom": 158, "magnetic_order": "none"}, "notes_on_the_results": {"notes": ["By Löwdin's projections, N's p orbital along the axis of Vzz holds 1.61 electrons, and the two across it 1.15 each on average. These counts move charge from anions to cations, so they compare only between sites with like neighbours, and to about 0.03 electron. In our tests such counts followed large changes of a gradient, but not always those of about 10%."]}, "run_times": {"this_property": ["r²SCAN+rVV10 single point with electric field gradients (64 atoms, 50 k-points): 37 s on 16 vCPUs (AMD EPYC).", "r²SCAN+rVV10 single point (64 atoms, 50 k-points): 50 s on 16 vCPUs (AMD EPYC).", "Together these used 23 vCPU-minutes."]}}